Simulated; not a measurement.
{"formula": "Ag7Zn5", "space_group": "C2/m", "property": "relaxed structure and formation energy", "method": {"name": "r²SCAN", "program": "dft", "known_error": "On alloys and other crystals with few anions or none in our tests, it missed measured formation enthalpies by 0.05 eV per atom and volumes by 1.5% on average. Its competing phases and elements may have used any of our builds. Put on one zero, their energies agreed within 0.13 meV per atom in nine of ten, but about one magnetic run in fifty ended in another state."}, "notes": ["A learned potential took the relaxation's first steps, and DFT finished it. No distortion of lower symmetry was looked for, except any that an order of spins or orbitals brings, so the crystal may be unstable against one.", "The hull is built from a list of measured and predicted phases of these elements, in the same method. Most of those were relaxed by a learned potential and then loosely by DFT, which in a few left the potential's cell as it was.", "In our tests the cohesive energies of 22 transition metals missed by 0.4 eV per atom on average, and a compound carries its elements' errors in proportion.", "The states at the Fermi level are averaged over about 0.1 eV.", "A label such as Ag1 counts that element's sites, in the structure's order.", "The formation energy is relative to fcc Ag and hcp Zn.", "Our list of phases has no other structure of this formula, so none was compared."], "values": {"formation_energy_eV_per_atom": -0.022, "energy_above_hull_meV_per_atom": 21, "cohesive_energy_eV_per_atom": 2.31, "band_gap_eV": 0.0, "states_at_fermi_level_per_eV_per_atom": 0.25, "unenhanced_sommerfeld_coefficient_mJ_per_K2_per_mol_of_atoms": 0.59, "density_g_per_cm3": 9.43, "volume_Å3_per_atom": 15.88, "magnetic_order": "none", "dimensions_of_bonding": 3, "is_polar": false, "nearest_neighbours_Å": {"Zn–Zn": 2.68, "Ag–Zn": 2.71}, "neighbours": {"Ag1": "6 Zn (2 at 2.72 and 4 at 2.78 Å) and 6 Ag (4 at 2.90 and 2 at 2.95 Å) [cuboctahedron]", "Ag2": "7 Zn (2 at 2.71, 4 at 2.72 and 1 at 3.00 Å) and 5 Ag (2 at 2.86, 2 at 2.95 and 1 at 3.01 Å)", "Ag3": "4 Zn (2 at 2.72 and 2 at 2.73 Å) and 8 Ag at 2.88 to 3.01 Å", "Ag4": "4 Zn (2 at 2.74, 1 at 3.00 and 1 at 3.27 Å) and 9 Ag at 2.86 to 2.95 Å", "Zn1": "10 Ag (8 at 2.72 and 2 at 3.27 Å) and 2 Zn at 2.95 Å", "Zn2": "4 Zn (2 at 2.68 and 2 at 2.95 Å) and 7 Ag at 2.71 to 2.74 Å", "Zn3": "6 Zn (2 at 2.68, 2 at 2.72 and 2 at 2.95 Å) and 6 Ag (2 at 2.72, 2 at 2.78 and 2 at 3.00 Å)"}, "lowest_mixture_of_other_formulas": [{"formula": "Ag2Zn", "space_group": "P-62m", "share_of_atoms": 0.594, "formation_energy_eV_per_atom": -0.038, "structure_is_from": "Alexandria"}, {"formula": "Ag6Zn7", "space_group": "R-3m", "share_of_atoms": 0.406, "formation_energy_eV_per_atom": -0.052, "structure_is_from": "Alexandria"}], "energy_above_that_mixture_meV_per_atom": 21}, "structure": {"cell": {"a": 13.953, "b": 2.953, "c": 10.933, "beta": 122.2}, "sites": [["Ag", "2a", 0, 0, 0], ["Ag", "4i", 0.1035, 0, 0.747], ["Ag", "4i", 0.1755, 0, 0.5319], ["Ag", "4i", 0.4227, 0, 0.7346], ["Zn", "2d", 0, 0.5, 0.5], ["Zn", "4i", 0.221, 0, 0.2203], ["Zn", "4i", 0.3371, 0, 0.0134]], "relaxed_in": "r²SCAN", "before_relaxation": {"source": "a calculated one from the Alexandria database", "space_group": "C2/m", "cell": {"a": 14.05, "b": 3.026, "c": 10.788, "beta": 120.18}, "sites": [["Ag", "2a", 0, 0, 0], ["Ag", "4i", 0.1091, 0, 0.7512], ["Ag", "4i", 0.1758, 0, 0.5316], ["Ag", "4i", 0.4274, 0, 0.7337], ["Zn", "2d", 0, 0.5, 0.5], ["Zn", "4i", 0.2169, 0, 0.2222], ["Zn", "4i", 0.3357, 0, 0.0101]]}}, "notes_on_the_results": {"notes": ["No lower state came from starting with parallel spins."]}, "run_times": {"relaxation_and_ground_state": ["The learned potential PET-MAD, first guess at the structure, which DFT may not use (12 atoms): 15 s on 4 vCPUs (AMD EPYC).", "r²SCAN single point, 2 runs (12 atoms): 18 s (225 k-points, light settings) and 20 s (54 k-points, spin-polarised) on 4 vCPUs (AMD EPYC).", "r²SCAN single point, 3 runs (12 atoms): from 7 s (225 k-points, spin-polarised, light settings) to 14 s (500 k-points) on 16 vCPUs (AMD EPYC), summing to 31 s.", "r²SCAN relaxation, 2 runs (12 atoms): 16 s (225 k-points, 6 steps) and 33 s (500 k-points, 7 steps) on 16 vCPUs (AMD EPYC).", "r²SCAN single point with band energies (12 atoms, 300 k-points, bands at 314 k-points): 23 s on 16 vCPUs (AMD EPYC).", "Together these used 31 vCPU-minutes."]}}